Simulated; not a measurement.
{"formula": "Ta2Mo2O11", "space_group": "R-3m", "property": "Seebeck coefficient against doping and temperature", "of": {"carriers": "electrons"}, "method": {"name": "Boltzmann equation at a constant relaxation time, on r²SCAN's bands with spin–orbit coupling and without rVV10", "program": "The DFT code and BoltzTraP2 26.3.1", "known_error": "In our only tests with gaps over 1 eV in r²SCAN, on three oxides and TiCoSb, whose gaps reach 2.2 eV, it fell short of all 14 measured coefficients, typically by a third. Our checks add no k-points between the lines that a note describes, so a value can occasionally be off by several times what they show, above all where many bands cross near an edge, as in a supercell."}, "notes": ["Each mass is that of one parabolic band with as many electrons and the same conductivity or Seebeck coefficient.", "The values without an axis are for grains of all orientations side by side.", "While one sign of carrier conducts, the coefficient depends on how the relaxation time changes with energy, and not on its length. The second set of values has scattering in proportion to the density of states, which in doped crystals missed measurements by more, nearly always falling short, and sometimes had the wrong sign.", "Doping only moves the Fermi level in the static crystal's bands, which is crude at 10²¹ per cm³. Phonon drag and polarons are left out, and whether the crystal can be so doped or so heated isn't calculated.", "The remaining notes are on the crystal's structure and ground state.", "In a wide-gap oxide of Ti, V, Nb, Ta, Mo or W, the gap in r²SCAN+rVV10 is typically 0 to 15% below the measured edge of absorption, by our tests.", "With spin–orbit coupling a gap in r²SCAN+rVV10 is usually too narrow, so it needn't be nearer the real one than the gap without."], "caution": "Some of these results are doubtful; see the notes after them.", "structure": {"cell": {"a": 5.639, "c": 24.921}, "sites": [["Ta", "6c", 0, 0, 0.127], ["Mo", "6c", 0, 0, 0.3842], ["O", "6c", 0, 0, 0.3159], ["O", "9d", 0.5, 0, 0.5], ["O", "18h", 0.1615, 0.8385, 0.0751]], "relaxed_in": "r²SCAN+rVV10", "starting_structure": "a calculated one from the Materials Project"}, "values": {"net_doping_per_cm3": [1e+18, 1e+19, 1e+20, 1e+21], "seebeck_coefficient_microvolt_per_K": {"300 K": [-466, -272, -110, -38], "600 K": [-569, -373, -190, -82], "900 K": [-642, -445, -256, -120]}, "seebeck_coefficient_with_scattering_by_density_of_states_microvolt_per_K": {"300 K": [-410, -218, -59, 6], "600 K": [-499, -302, -120, -1], "900 K": [-557, -360, -170, -25]}, "seebeck_coefficient_by_axis_microvolt_per_K": {"a": {"300 K": [-469, -275, -113, -38], "600 K": [-574, -378, -195, -84], "900 K": [-648, -450, -262, -123]}, "c": {"300 K": [-453, -258, -86, -28], "600 K": [-533, -336, -148, -41], "900 K": [-589, -391, -200, -59]}}, "conductivity_over_relaxation_time_1e18_per_ohm_m_s": {"300 K": [0.036, 0.35, 3.2, 19], "600 K": [0.03, 0.3, 2.8, 18], "900 K": [0.025, 0.24, 2.3, 17]}, "conductivity_over_relaxation_time_by_axis_1e18_per_ohm_m_s": {"a": {"300 K": [0.046, 0.45, 4.2, 27], "600 K": [0.04, 0.39, 3.7, 25], "900 K": [0.033, 0.33, 3.2, 24]}, "c": {"300 K": [0.015, 0.15, 1.2, 3.3], "600 K": [0.011, 0.11, 0.88, 3.0], "900 K": [0.0071, 0.07, 0.61, 2.7]}}, "fermi_level_above_the_conduction_band_bottom_eV": {"300 K": [-0.08, -0.01, 0.08, 0.3], "600 K": [-0.21, -0.09, 0.05, 0.28], "900 K": [-0.38, -0.2, -0.01, 0.25]}, "conductivity_mass_in_electron_masses": {"300 K": [0.79, 0.8, 0.89, 1.5], "600 K": [0.94, 0.95, 1.0, 1.6], "900 K": [1.1, 1.2, 1.2, 1.7]}, "seebeck_mass_in_electron_masses": {"300 K": [0.81, 0.82, 0.87, 1.3], "600 K": [0.9, 0.91, 0.95, 1.4], "900 K": [1.1, 1.1, 1.1, 1.5]}, "highest_power_factor_over_relaxation_time_1e10_W_per_m_K2_s": {"300 K": 3.9, "600 K": 12, "900 K": 24}, "doping_at_that_power_factor_per_cm3": {"300 K": 7e+19, "600 K": 1e+21, "900 K": 1e+21}, "seebeck_coefficient_at_that_power_factor_microvolt_per_K": {"300 K": -132, "600 K": -82, "900 K": -120}, "with_a_coefficient_of_at_least_100_microvolt_per_K": {"highest_power_factor_over_relaxation_time_1e10_W_per_m_K2_s": {"600 K": 11}, "doping_at_that_power_factor_per_cm3": {"600 K": 5e+20}, "seebeck_coefficient_at_that_power_factor_microvolt_per_K": {"600 K": -101}}, "gap_of_these_bands_eV": 2.98}, "ground_state": {"method": "r²SCAN+rVV10", "program": "dft", "energy_above_hull_meV_per_atom": 16, "magnetic_order": "none"}, "notes_on_the_results": {"notes": ["The bands have a gap of 2.98 eV, against a gap of 3.11 eV without spin–orbit coupling.", "Within 0.3 eV of their bottom, the conduction bands have minima at Γ (one valley) and at Γ (one valley, 0.23 eV higher).", "The sums count the calculated bands' states within 1.2 eV of the band edges, with BoltzTraP2's limit on the Fermi function's argument (fd._FD_XMAX) set to 60. For the second set, our script finds the mean squared velocity at each energy in bins of 0.005 meV, on up to eight randomly shifted k-meshes.", "BoltzTraP2 interpolated the bands from 367 k-points that symmetry leaves distinct, and misses further points near the edges by about 1 meV. The crystal's lattice planes lie up to 8.3 Å apart, so each k-point near a band edge was put on a line of 16 across the zone, at right angles to those planes. As a check, the sums were repeated with lines of half as many, and with a Fourier series that is smoother from one line to the next, each time with other random shifts. That changes the given tables of Seebeck coefficients and conductivities by 1% or less, with a coefficient's size taken as at least 86 μV/K and at most 500.", "The highest power factor is sought among the dopings of 10¹⁷ to 10²¹ per cm³ that give the coefficient the carriers' own sign, and leave the Fermi level within 0.5 eV of the gap. At 600 and 900 K it is still rising at one of those limits. At 600 K its coefficient is under 100 μV/K in size, so the carriers' own conduction of heat would leave a poor thermoelectric."]}, "run_times": {"this_property": ["r²SCAN single point, 2 runs (15 atoms): 3 s (49 k-points) and 11 s (196 k-points) on 4 vCPUs (AMD EPYC).", "r²SCAN single point with band energies, 2 runs (15 atoms, 49 k-points): 5 s (bands at 7 k-points) and 8 s (bands at 35 k-points) on 4 vCPUs (AMD EPYC).", "r²SCAN+SOC single point with band energies, 4 runs (15 atoms, 49 k-points): from 9 s (bands at 15 k-points) to 93 s (bands at 246 k-points) on 16 vCPUs, summing to 2.2 min.", "BoltzTraP2, band interpolation and Boltzmann transport, 3 runs (15 atoms, 14 bands): from 17 s (227 irreducible k-points) to 19 s (367 irreducible k-points) on 4 vCPUs (AMD EPYC), summing to 54 s.", "BoltzTraP2, band interpolation and search for valleys (15 atoms, 14 bands, 127 irreducible k-points): 2 s on 4 vCPUs (AMD EPYC).", "Together these used 42 vCPU-minutes."]}}